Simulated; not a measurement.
{"formula": "La2YIn", "space_group": "P4/mmm", "property": "orbital make-up of the electronic states", "method": {"name": "r²SCAN, with Löwdin's projections of the states", "program": "our DFT code", "known_error": "In our tests on 61 crystals, our DFT code and VASP agreed within 0.05 eV on a centre and 1 point on a share nine times in ten, but another choice of orbitals often changes a share by 10 to 60% of itself, and typically moves a centre by 0.1 eV, or by 0.3 for an early metal's d and 0.7 for a metal's p."}, "notes": ["Our DFT code projects the states on free atoms' orbitals, made orthogonal by Löwdin's method, and our own script averages over energy, so counts and shares are approximate.", "A shell's centre is the mean energy of the middle 80% of its filled states, over all its element's atoms, and its marks are the means around their 10% and 90% points. Its count includes its share of the bonds, so a formally empty shell has one too.", "Energies are from the Fermi level, and states are counted down to −12 eV, or −17 for La 5d, Y 4d, In 5s and In 5p. A shell may have gaps between its marks, so its centre is a mean and needn't be a level. Weight in a distant band can pull a mark far out, and the centre too.", "Densities of states are of both spins, and are converged to about 5%, except beside narrow peaks and in dips. Those at the Fermi level are averaged over about 0.1 eV, so beside a steep edge they take in its tail.", "The rest of the states lies in shells that aren't named, such as most elements' outer s, or in no orbital, as between the atoms. Most metals' empty p shells aren't projected on, so their neighbours' counts and shares take in part of that weight.", "The d shells of La and Y are wide enough to take in part of the neighbours' states, so their weight in the filled states and at the Fermi level can be too high.", "The f shell of La is empty in the free atom, so its count is mixed in from other states, and its weight in the filled states and at the Fermi level depends much on the projection.", "These states are calculated without spin–orbit coupling, which would split In 5p."], "values": {"filled_shells": {"La 5d": {"electrons_per_atom": 2.4, "centre_eV": -1.09, "lower_mark_eV": -3.4, "upper_mark_eV": -0.2}, "La 4f": {"electrons_per_atom": 0.1, "centre_eV": -0.68, "lower_mark_eV": -1.9, "upper_mark_eV": -0.1}, "Y 4d": {"electrons_per_atom": 1.8, "centre_eV": -0.97, "lower_mark_eV": -3.6, "upper_mark_eV": -0.2}, "In 5s": {"electrons_per_atom": 1.2, "centre_eV": -5.28, "lower_mark_eV": -5.7, "upper_mark_eV": -4.4}, "In 5p": {"electrons_per_atom": 2.3, "centre_eV": -1.31, "lower_mark_eV": -2.4, "upper_mark_eV": -0.5}}, "states_at_the_fermi_level_per_eV_per_atom": 0.98, "mean_states_per_eV_per_atom_in_ranges_from_the_fermi_level": {"−1.5 to 0 eV": 1.22, "−0.3 to 0 eV": 1.27, "0 to 0.3 eV": 0.86, "0 to 1.5 eV": 1.22}, "shares_at_the_fermi_level_percent": {"La 5d": 57, "Y 4d": 25, "La 4f": 6, "In 5p": 4, "the rest": 8}, "states_at_the_fermi_level_per_eV_per_atom_of_its_element": {"La 5d": 1.12, "La 4f": 0.12, "Y 4d": 0.97, "In 5s": 0.004, "In 5p": 0.17}}, "structure": {"cell": {"a": 4.894, "c": 5.224}, "sites": [["La", "2e", 0, 0.5, 0.5], ["Y", "1a", 0, 0, 0], ["In", "1c", 0.5, 0.5, 0]], "relaxed_in": "r²SCAN", "starting_structure": "a calculated one from the Alexandria database"}, "ground_state": {"method": "r²SCAN", "program": "our DFT code", "energy_above_hull_meV_per_atom": 26, "magnetic_order": "none"}, "notes_on_the_results": {"notes": ["Within 1.5 eV of the Fermi level the density of states, per eV and atom and averaged over about 0.1 eV, is highest (1.52) at +1.35 eV. Within 1.5 eV of the Fermi level it is lowest (0.82) at +0.15 eV."]}, "run_times": {"this_property": ["Our DFT code, r²SCAN single point with density of states (4 atoms, 7×7×7 k-mesh, 2,548-point k-mesh for the density of states): 27 s on 4 vCPUs (AMD EPYC)."]}}